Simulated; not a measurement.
{"formula": "Ti2AlN", "space_group": "P6_3/mmc", "property": "relaxed structure and ground state", "method": {"name": "r²SCAN+rVV10", "program": "dft", "in_general": "The crystal is relaxed with density functional theory in a plane-wave PAW code, using r²SCAN+rVV10, with spin. That is r²SCAN, a meta-GGA functional, with the nonlocal rVV10 term for dispersion forces. DFT starts from a learned potential's guess (PET-MAD or PET-OMat) where that lies near the starting structure, and from the starting structure too where the guess goes far. A few collinear magnetic orders are tried wherever a moment survives, and the relaxation keeps the starting symmetry unless such an order lowers it. All this is at 0 K, for perfectly ordered crystals, without zero-point energy, spin–orbit coupling or a Hubbard U."}, "values": {"volume_Å3_per_atom": 12.99, "density_g_per_cm3": 4.37, "formation_energy_eV_per_atom": -1.326, "cohesive_energy_eV_per_atom": 5.92, "band_gap_eV": 0.0, "magnetic_order": "none"}, "structure": {"cell": {"a": 2.97, "c": 13.601}, "sites": [["Ti", "4f", "1/3", "2/3", 0.5857], ["Al", "2c", "1/3", "2/3", 0.25], ["N", "2a", 0, 0, 0]], "relaxed_in": "r²SCAN+rVV10", "starting_structure": "a calculated one from the Materials Project", "before_relaxation": {"space_group": "P6_3/mmc", "cell": {"a": 2.98, "c": 13.624}, "sites": [["Ti", "4f", "1/3", "2/3", 0.5858], ["Al", "2c", "1/3", "2/3", 0.25], ["N", "2a", 0, 0, 0]]}}, "notes_on_the_results": {"notes": ["Relaxed Ti₂AlN: space group P6_3/mmc, 8 atoms in the primitive cell, 12.99 Å³ per atom, 4.37 g/cm³", "Neighbours: Ti has 3 N at 2.07 Å, 3 Al at 2.82 Å and 9 Ti (3 at 2.89 and 6 at 2.97 Å). Al has 6 Ti at 2.82 Å and 6 Al at 2.97 Å [anticuboctahedron]. N has 6 Ti at 2.07 Å [NTi₆ octahedron].", "Formation energy: −1.326 eV per atom, from ω-Ti (space group P6/mmm, lower in r²SCAN+rVV10 than its usual form), fcc Al (space group Fm-3m) and N₂ molecules.", "Magnetism: no moments. No lower state came from starting with parallel spins.", "Band gap (r²SCAN+rVV10): none, so it is a metal. The density of states at the Fermi level, averaged over about 0.1 eV, is 0.46 per eV per atom."]}, "run_times": {"this_calculation": ["r²SCAN+rVV10 single point, 5 runs (8 atoms): from 10 s (432 k-points, light settings) to 19 s (1,156 k-points) on 4 vCPUs (Intel Xeon), summing to 66 s.", "r²SCAN+rVV10 relaxation, 2 runs (8 atoms): 5 s (441 k-points, 6 steps) and 8 s (1,156 k-points, 4 steps) on 16 vCPUs.", "r²SCAN+rVV10 single point with band energies (8 atoms, 507 k-points, bands at 174 k-points): 7 s on 16 vCPUs (Intel Xeon).", "Together these used 9.7 vCPU-minutes."]}}